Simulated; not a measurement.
{"formula": "Li3Y3PaS8", "space_group": "R-3m", "property": "magnetic ordering temperature, exchange couplings and magnons", "method": {"name": "r²SCAN fit to collinear orders' energies, with a classical Monte Carlo", "program": "The DFT code and UppASD 6.0.2", "known_error": "Our tests had too few crystals with such spins to give its error."}, "notes": ["These values belong to the calculated collinear order, which may well not be the real one, and another order would have others.", "The couplings are from the energies of collinear orders, with the relaxed crystal held. 6 runs were made, in cells of up to 30 atoms. The k-meshes have 32 to 36 points.", "The Curie–Weiss temperature is much rougher than an ordering temperature, and can have the wrong sign where couplings compete.", "With the same couplings, quantum spins S would have mean-field and Curie–Weiss temperatures (S + 1)/S times as large as these classical ones.", "The remaining notes are on the crystal's structure and ground state.", "Few compounds of Pa have been made, so a missing competing phase is likelier than usual.", "A partly filled 5f shell has several states in r²SCAN, and a calculation can end in one that is up to 0.1 eV per atom above the lowest, with another gap and another ranking of the magnetic orders.", "r²SCAN puts the filled 5f levels of protactinium too high and the empty ones too low, so the real gap may be much wider than r²SCAN's.", "The ground state's two gaps alone don't show whether spin–orbit coupling has inverted the bands.", "With spin–orbit coupling a gap in r²SCAN is usually too narrow, unless the bands are inverted, so it needn't be nearer the real one than the gap without.", "r²SCAN can choose the wrong magnetic order, or give one to a crystal that really has none."], "caution": "Some of these results are doubtful; see the notes after them.", "values": {"curie_temperature_K": null}, "structure": {"cell": {"a": 7.916, "c": 18.486}, "sites": [["Li", "9d", 0.5, 0, 0.5], ["Y", "9e", 0.5, 0, 0], ["Pa", "3a", 0, 0, 0], ["S", "6c", 0, 0, 0.2508], ["S", "18h", 0.1651, 0.8349, 0.0816]], "relaxed_in": "r²SCAN", "starting_structure": "a calculated one from the Alexandria database"}, "ground_state": {"method": "r²SCAN", "program": "dft", "energy_above_hull_meV_per_atom": 30, "magnetic_order": "ferromagnetic", "kind_of_order_is_decided_in_this_method": false}, "notes_on_the_results": {"notes": ["The fit is too poor for any of the figures below to be given as a value. Such a misfit comes from couplings of more than two spins, from orbitals that are filled differently in different orders, or from longer couplings than could be fitted.", "They are fitted to E = −Σ J e·e over pairs of unit vectors, so a positive J favours parallel spins. There are 2 couplings, out to 7.9 Å, which take in those of longer bonds. Of the couplings, 1 is too small to tell from none, and taken as none. The fit misses the energies by 0.02 meV per spin, where those energies span 0.16 meV per spin. The spins are Pa 1.0 μB, by the orders' net moments. Spin–orbit coupling is left out, and the functional describes the f moments of Pa badly, so what follows may be far from the truth.", "The chief couplings in meV, each with the first atom's number of such neighbours: Pa–Pa −0.04 (6 at 7.92 Å).", "All of one atom's couplings add up to: Pa −0.22 meV.", "Cooled in UppASD, the model ends in a spiral or canted state, 0.16 meV per spin below this order. In that state the Pa–Pa pairs at 7.92 Å that are parallel in this order have a mean cosine of −0.50.", "In a classical Monte Carlo (UppASD) the cooled state orders at 0.13 K, against 0.42 K in mean field. That state isn't the collinear order that was calculated. In one direction its order has next to no stiffness, since its layers or chains are hardly coupled or since couplings cancel, and a lone layer or chain of such spins never quite orders. So the Monte Carlo's figure is only an estimate: the temperature at which the order spreads across the finite sample that was simulated, or across one of its layers. Whether and where the real crystal orders would depend on its anisotropy and on quantum fluctuations, which are left out. The Curie–Weiss temperature is −0.84 K for these classical spins.", "The remaining notes are on the crystal's structure and ground state.", "The ground state's moments on protactinium are the spins alone, without the orbital moments that spin–orbit coupling brings. The real moments on protactinium, and their order, may be quite different, or they may vanish.", "The magnetic order is undecided, since the lowest states are too close to rank with confidence. The spins lie 7.7 Å or more apart and hardly couple, so they would be paramagnetic at all but the lowest temperatures.", "The gap depends on the order: in r²SCAN and on the same k-points, another state, with opposed spins and no net moment, has a gap that is 0.07 eV wider."]}, "run_times": {"this_property": ["r²SCAN single point, 6 runs (30 atoms, spin-polarised): from 18 s to 51 s (both of those: 36 k-points) on 16 vCPUs (Intel Xeon), summing to 2.9 min.", "UppASD, classical Heisenberg Monte Carlo temperature scan with the model's ground state (1 spin and 3 couplings per cell, supercells of some thousands of spins): 39 s on 16 vCPUs (AMD EPYC).", "Together these used 57 vCPU-minutes."]}}